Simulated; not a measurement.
{"formula": "Li4Be3(PO4)3Cl", "space_group": "P-43n", "property": "phonon spectrum", "method": {"name": "harmonic phonons by finite displacements in r²SCAN", "program": "The DFT code for the forces and phonopy 4.13 for the interpolation, with our own scripts for the force constants and sums", "known_error": "In our tests of r²SCAN on insulators without moments, the highest optical frequency at Γ, without any longitudinal shift, was typically 1.3% from the measured one (91 crystals) and the entropy at 298 K 1.2% (62), with nine in ten within about 6 and 4%, but one soft polar mode was 30% too low."}, "notes": ["The force constants are from frozen waves at 4 distinct wavevectors, on a superlattice that is at least 16 Å across.", "The LO–TO splitting is from Born charges and ε∞ found by perturbation theory with r²SCAN.", "The sums over the modes are given whether or not the crystal survives to each temperature, and leave out anharmonicity and thermal expansion.", "An instability between the calculated wavevectors could be missed, as could a weak one to a uniform strain.", "The Debye temperature is that of a Debye spectrum with the same mean frequency, and can lie far from the usual one, which rests on the sound waves.", "The dispersion's lines are in the reciprocal axes of the conventional cell, and run from Γ up to the wave that doubles the primitive cell. A point with * is interpolated, which is least sure for the lowest branches, and can make a real mode imaginary. At ζ = 0 the longitudinal modes have their shift for that direction. Only the lowest and the highest modes are listed, and … stands for the rest.", "The remaining notes are on the crystal's structure and ground state.", "The gap in r²SCAN is typically 20 to 30% too narrow, by our tests."], "structure": {"cell": {"a": 8.013}, "sites": [["Li", "8e", 0.1745, 0.1745, 0.1745], ["Be", "6c", 0.25, 0.5, 0], ["P", "6d", 0.25, 0, 0.5], ["O", "24i", 0.085, 0.3649, 0.6434], ["Cl", "2a", 0, 0, 0]], "relaxed_in": "r²SCAN", "starting_structure": "a measured one from the Crystallography Open Database"}, "values": {"has_imaginary_modes": false, "highest_frequency_cm-1": 1161, "optical_frequencies_at_gamma_cm-1": [115, 115, 115, 132, 132, 132, 150, 150, 150, 166, 166, 166, 181, 181, 181, 182, 182, 182, 221, 221, 238, 238, 238, 243, 243, 243, 256, 260, 260, 260, 295, 310, 310, 310, 312, 312, 314, 314, 314, 326, 326, 326, 345, 345, 345, 360, 360, 360, 363, 363, 386, 390, 390, 390, 392, 392, 392, 402, 402, 402, 402, 402, 402, 452, 452, 452, 462, 474, 474, 474, 506, 506, 520, 520, 520, 546, 546, 547, 547, 547, 551, 553, 553, 553, 579, 579, 579, 611, 619, 619, 651, 651, 651, 744, 744, 744, 752, 752, 767, 767, 767, 775, 790, 790, 790, 809, 809, 809, 809, 809, 809, 1004, 1030, 1030, 1030, 1034, 1034, 1034, 1035, 1035, 1052, 1052, 1052, 1055, 1071, 1071, 1071, 1075, 1075, 1075, 1133, 1133, 1158, 1158, 1158], "frequencies_at_zone_boundary_cm-1": {"X": [89, 89, 95, 95, 119, 119, 131, 131, 133, 133, 140, 140, 166, 166, 167, 167, 171, 171, 178, 178, 201, 201, 205, 205, 220, 220, 252, 252, 265, 265, 287, 287, 290, 290, 291, 291, 292, 292, 313, 313, 315, 315, 330, 330, 341, 341, 344, 344, 362, 362, 362, 362, 381, 381, 384, 384, 398, 398, 400, 400, 402, 402, 422, 422, 423, 423, 431, 431, 445, 445, 473, 473, 474, 474, 521, 521, 528, 528, 531, 531, 545, 545, 549, 549, 566, 566, 569, 569, 602, 602, 614, 614, 619, 619, 668, 668, 745, 745, 756, 756, 757, 757, 775, 775, 779, 779, 782, 782, 813, 813, 815, 815, 818, 818, 1016, 1016, 1029, 1029, 1036, 1036, 1040, 1040, 1045, 1045, 1050, 1050, 1070, 1070, 1072, 1072, 1079, 1079, 1132, 1132, 1156, 1156, 1159, 1159], "M": [91, 97, 102, 102, 117, 118, 119, 119, 128, 135, 144, 150, 150, 158, 161, 161, 183, 190, 190, 197, 197, 197, 208, 208, 225, 225, 235, 249, 256, 256, 262, 277, 285, 285, 285, 289, 298, 305, 312, 313, 318, 318, 332, 335, 342, 343, 343, 345, 346, 360, 376, 381, 381, 385, 385, 391, 399, 400, 400, 403, 403, 417, 418, 418, 426, 429, 432, 442, 451, 455, 455, 467, 470, 470, 476, 484, 516, 516, 525, 540, 546, 546, 558, 559, 574, 574, 588, 597, 597, 606, 612, 617, 629, 629, 637, 669, 736, 750, 751, 751, 759, 765, 768, 775, 775, 780, 788, 793, 793, 794, 816, 816, 828, 828, 1016, 1024, 1026, 1026, 1027, 1040, 1042, 1042, 1043, 1046, 1047, 1055, 1062, 1062, 1076, 1076, 1086, 1086, 1125, 1140, 1144, 1153, 1161, 1161], "R": [116, 116, 116, 116, 116, 116, 137, 137, 137, 137, 139, 139, 139, 139, 139, 139, 195, 195, 195, 195, 205, 205, 205, 205, 205, 205, 215, 215, 279, 279, 279, 279, 279, 279, 298, 298, 304, 304, 304, 304, 304, 304, 336, 336, 336, 336, 336, 336, 387, 387, 387, 387, 387, 387, 396, 396, 396, 396, 403, 403, 409, 409, 409, 409, 409, 409, 462, 462, 462, 462, 462, 462, 481, 481, 481, 481, 481, 481, 489, 489, 566, 566, 566, 566, 593, 593, 593, 593, 593, 593, 630, 630, 630, 630, 630, 630, 758, 758, 758, 758, 758, 758, 778, 778, 778, 778, 778, 778, 795, 795, 795, 795, 838, 838, 1027, 1027, 1027, 1027, 1027, 1027, 1048, 1048, 1048, 1048, 1048, 1048, 1061, 1061, 1061, 1061, 1107, 1107, 1144, 1144, 1144, 1144, 1144, 1144]}, "dispersion_cm-1": {"(ζ, 0, 0)": {"ζ = 0": [0, 0, 0, 115, 115, 115, 132, 132, 133, 150, 150, 151, 166, 166, 166, 181, 181, 182, 182, 182, 183, 221, 221, 238, 238, 238, 243, 243, 243, 256, "…", 1071, 1071, 1075, 1075, 1075, 1133, 1133, 1157, 1158, 1158, 1158], "ζ = 1/4*": [49, 49, 73, 114, 114, 115, 129, 132, 132, 141, 141, 154, 166, 166, 168, 175, 175, 180, 181, 190, 190, 195, "…", 1132, 1132, 1157, 1157, 1158, 1159], "ζ = 1/2": [89, 89, 95, 95, 119, 119, 131, 131, 133, 133, 140, 140, 166, 166, 167, 167, 171, 171, 178, 178, 201, 201, 205, 205, 220, 220, 252, 252, 265, 265, "…", 1072, 1072, 1079, 1079, 1132, 1132, 1156, 1156, 1159, 1159]}, "(ζ, ζ, 0)": {"ζ = 0": [0, 0, 0, 115, 115, 115, 132, 132, 133, 150, 150, 151, 166, 166, 166, 181, 181, 182, 182, 182, 183, 221, 221, 238, 238, 238, 243, 243, 243, 256, "…", 1071, 1071, 1075, 1075, 1075, 1133, 1133, 1157, 1158, 1158, 1158], "ζ = 1/4*": [55, 66, 106, 108, 115, 119, 125, 130, 131, 135, 140, 144, 159, 162, 168, 168, "…", 1137, 1150, 1156, 1159, 1161], "ζ = 1/2": [91, 97, 102, 102, 117, 118, 119, 119, 128, 135, 144, 150, 150, 158, 161, 161, 183, 190, 190, 197, "…", 1125, 1140, 1143, 1153, 1161, 1161]}, "(ζ, ζ, ζ)": {"ζ = 0": [0, 0, 0, 115, 115, 115, 132, 132, 133, 150, 150, 151, 166, 166, 166, 181, 181, 182, 182, 182, 183, 221, 221, 238, 238, 238, 243, 243, 243, 256, "…", 1071, 1071, 1075, 1075, 1075, 1133, 1133, 1157, 1158, 1158, 1158], "ζ = 1/4*": [73, 73, 109, 109, 117, 122, 130, 130, 133, 135, 135, 140, 158, 158, 162, 162, 173, 190, 190, 193, 197, 201, 201, "…", 1087, 1136, 1136, 1151, 1153, 1153, 1160], "ζ = 1/2": [116, 116, 116, 116, 116, 116, 137, 137, 137, 137, 139, 139, 139, 139, 139, 139, 195, 195, 195, 195, 205, 205, 205, 205, 205, 205, 215, 215, 279, 279, 279, 279, 279, 279, 298, 298, 304, 304, 304, 304, 304, 304, 336, 336, 336, 336, 336, 336, 387, 387, 387, 387, 387, 387, 396, 396, 396, 396, 403, 403, 409, 409, 409, 409, 409, 409, 462, 462, 462, 462, 462, 462, "…", 1027, 1027, 1027, 1027, 1027, 1027, 1048, 1048, 1048, 1048, 1048, 1048, 1061, 1061, 1061, 1061, 1107, 1107, 1144, 1144, 1144, 1144, 1144, 1144]}}, "density_of_states": {"bin_width_cm-1": 100, "percent_of_modes": [2, 14, 11, 16, 12, 10, 5, 9, 4, 0, 13, 4]}, "mean_frequency_cm-1": 535, "mean_frequency_by_element_cm-1": {"Li": 374, "Be": 685, "P": 661, "O": 553, "Cl": 135}, "debye_temperature_of_the_mean_frequency_K": 1026, "widest_gap_cm-1": 166, "branch_groups": [{"branches": 96, "range_cm-1": [0, 669], "kinetic_energy_percent": {"O": 53, "Li": 25, "P": 10}}, {"branches": 18, "range_cm-1": [736, 838], "kinetic_energy_percent": {"Be": 63, "O": 31}}, {"branches": 18, "range_cm-1": [1004, 1107], "kinetic_energy_percent": {"O": 67, "P": 28}}, {"branches": 6, "range_cm-1": [1125, 1161], "kinetic_energy_percent": {"O": 59, "P": 39}}], "zero_point_energy_meV_per_atom": 99.5, "vibrational_free_energy_meV_per_atom": {"50 K": 99, "100 K": 99, "200 K": 94, "298 K": 83, "600 K": 21, "1000 K": -111}, "vibrational_entropy_J_per_K_mol_atoms": {"50 K": 0.5, "100 K": 2.4, "200 K": 7.7, "298 K": 12.9, "600 K": 25.8, "1000 K": 37.3}, "isochoric_heat_capacity_J_per_K_mol_atoms": {"50 K": 1.4, "100 K": 4.7, "200 K": 11.0, "298 K": 15.2, "600 K": 21.2, "1000 K": 23.4}, "isochoric_specific_heat_at_298_K_J_per_g_K": 0.931, "mean_on_site_force_constant_N_per_m": {"Li": 61, "Be": 270, "P": 1075, "O": 388, "Cl": 45}, "rms_displacement_along_one_axis_at_298_K_Å": {"Li": 0.113, "Be": 0.078, "P": 0.065, "O": 0.083, "Cl": 0.12}, "rms_displacement_along_one_axis_at_0_K_Å": {"Li": 0.085, "Be": 0.058, "P": 0.039, "O": 0.055, "Cl": 0.062}}, "ground_state": {"method": "r²SCAN", "program": "dft", "energy_above_hull_meV_per_atom": 0, "magnetic_order": "none"}, "notes_on_the_results": {"notes": ["The optical frequencies at Γ are without the shift of the longitudinal modes, which takes none above the highest.", "The zone's boundary is listed only where a wave doubles the cell. The softest mode there has 44% of its kinetic energy on O, 24% on Cl and 21% on P, and moves the atoms mostly across the wavevector. Cl moves furthest."]}, "run_times": {"this_property": ["r²SCAN single point (46 atoms, 16 k-points): 19 s on 4 vCPUs (AMD EPYC).", "r²SCAN single point, 56 runs: from 8 s (46 atoms, 16 k-points) to 19 s (92 atoms, 2×2×2 k-mesh) on 16 vCPUs (AMD EPYC), summing to 14 min.", "r²SCAN DFPT permittivity and Born charges with their ground state (46 atoms, 3×3×3 k-mesh, further k-points of its own for the field's response): 18 s on 16 vCPUs (AMD EPYC).", "phonopy, phonon spectrum and thermal properties from given force constants (46 atoms): 6 s on 4 vCPUs (AMD EPYC).", "phonopy, phonon density of states from given force constants (46 atoms): 3 s on 4 vCPUs (AMD EPYC).", "phonopy, phonon dispersion from given force constants (46 atoms): 3 s on 4 vCPUs (AMD EPYC).", "Together these used 3.7 vCPU-hours."]}}